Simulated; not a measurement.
{"formula": "CsErZnTe3", "space_group": "Cmcm", "property": "the gap in a hybrid whose share of exact exchange follows the crystal's screening", "method": {"name": "a dielectric-dependent hybrid, starting from the crystal as relaxed in r²SCAN+rVV10", "program": "dft", "run_in": "DD-r²SCANH", "in_general": "DD-r²SCANH is r²SCAN with a share 1/ε∞ of exact exchange at every range. Elements beyond Ni bring spin–orbit coupling, except beside some lanthanides. Zero-point motion, narrowing wide gaps by up to 1 eV, is omitted. Allowing for both, over 39 solids (Riemelmoser et al., 2026, Nat. Commun. 17, 8323) its mean error was 0.1 eV for gaps under 4.5 eV and 0.4 above. HSE06 rivals it only below 2 eV. The DFT code gives the permittivity and the levels, and our own scripts find the band edges among them.", "caveats": ["This hybrid has no fitted number, but its authors chose r²SCAN as its base by agreement with measured band gaps, and this crystal may have been among those compared.", "Our PAW files hold the 4f electrons of Er in the core, as those of a trivalent ion, so its 4f moments and levels are left out unless a method treats that shell by name."]}, "notes": ["The 4f electrons of Er are held in the core, so this is the gap between the other bands, and any 4f level inside it is missed. The hybrid's stated error wasn't measured on such crystals."], "values": {"band_gap_by_DD-r²SCANH_in_eV": 2.54, "excess_of_the_least_direct_gap_over_the_band_gap_by_DD-r²SCANH_in_eV": 0.02, "electronic_permittivity_by_r²SCAN": 6.1}, "structure": {"cell": {"a": 4.353, "b": 16.746, "c": 11.537}, "sites": [["Cs", "4c", 0, 0.2552, 0.25], ["Er", "4a", 0, 0, 0], ["Zn", "4c", 0, 0.5402, 0.25], ["Te", "4c", 0, 0.942, 0.25], ["Te", "8f", 0, 0.3779, 0.5555]], "relaxed_in": "r²SCAN+rVV10", "starting_structure": "a measured one from the Crystallography Open Database"}, "notes_on_the_results": {"notes": ["The DFT code calculated the crystal as relaxed in r²SCAN+rVV10, with no atom moved, in the dielectric-dependent hybrid DD-r²SCANH, which here is r²SCAN with 16.4% exact exchange at every range.", "That share is the inverse of the electronic permittivity, which by perturbation theory in r²SCAN is 6.10, the mean of the principal values 4.79, 6.73 and 6.77.", "Band gap in DD-r²SCANH, without spin–orbit coupling: 2.54 eV, indirect, from Γ to the zone-boundary point k = (0, 1, 0). The least direct gap is 2.56 eV, at Γ. Here k is in the reciprocal axes of the conventional cell.", "The DFT code can't include spin–orbit coupling with that core, and with Te present the coupling may narrow the gap by some tenths of an eV or more."]}, "run_times": {"this_calculation": ["r²SCAN DFPT permittivity and Born charges with their ground state (12 atoms, 48 k-points, 768-point k-mesh for the field's response in a reduced basis): 6.8 min on 16 vCPUs (AMD EPYC).", "r²SCAN-based global hybrid single point with band energies (12 atoms, 24 k-points, bands at 3 k-points): 3.4 min on 16 vCPUs (AMD EPYC).", "Together these used 2.7 vCPU-hours."]}}